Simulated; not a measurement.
{"formula": "Ag2CdSiSe3S", "space_group": "Cm", "property": "piezoelectric response", "method": {"name": "r²SCAN+rVV10, from the Berry phases and stresses of strained cells, the Born charges and the vibrations at Γ, at 0 K, with the response to a field in r²SCAN", "program": "dft", "known_error": "In our tests of r²SCAN on three crystals like wurtzite, d₃₃ was 2 to 20% from the measured one, and a soft crystal's coefficients, or those whose electrons' and atoms' parts largely cancel, can be much further off."}, "notes": ["The coefficients are the independent ones of one domain, in Voigt's notation, with x along a and y in the plane of a and b. e is for a held strain, and d for a free crystal.", "The remaining notes are on the crystal's structure and ground state.", "r²SCAN+rVV10 puts Cu's and Ag's filled d levels too high, so such a compound's gap is typically 0.6 to 1.1 eV too narrow, and can close."], "structure": {"cell": {"a": 8.05, "b": 8.149, "c": 7.134, "beta": 123.69}, "sites": [["Ag", "4b", 0, 0.2303, 0], ["Cd", "2a", 0.5122, 0, 0.4839], ["Si", "2a", 1.0114, 0, 0.4836], ["Se", "2a", 0.6703, 0, 0.2408], ["Se", "4b", 0.1157, 0.2221, 0.7178], ["S", "2a", 0.1257, 0, 0.2758]], "relaxed_in": "r²SCAN+rVV10", "starting_structure": "a calculated one from the Open Quantum Materials Database"}, "values": {"largest_longitudinal_e_C_per_m2": 0.31, "largest_longitudinal_d_pC_per_N": 9.4, "largest_shear_d_pC_per_N": 17.9, "size_of_hydrostatic_d_pC_per_N": 0.7, "largest_longitudinal_g_mV_m_per_N": 101, "largest_thickness_coupling_k2_percent": 1.4, "largest_shear_thickness_coupling_k2_percent": 5.3, "largest_clamped_film_e31f_C_per_m2": 0.39, "largest_harvesting_figure_GPa": 1.7, "e_C_per_m2": {"e11": 0.02, "e12": -0.09, "e13": -0.05, "e15": -0.29, "e24": 0.25, "e26": 0.0, "e31": -0.22, "e32": 0.28, "e33": 0.02, "e35": -0.01}, "d_pC_per_N": {"d11": 0.9, "d12": -0.9, "d13": 0.1, "d15": -17.0, "d24": 17.9, "d26": 0.8, "d31": -5.7, "d32": 6.4, "d33": 0.0, "d35": -1.3}, "elastic_constants_GPa": {"C11": 81.9, "C12": 39.1, "C13": 49.1, "C22": 80.1, "C23": 48.0, "C33": 68.6, "C44": 13.8, "C55": 17.0, "C66": 8.8, "C15": 1.3, "C25": 3.5, "C35": 3.2, "C46": -0.2}}, "ground_state": {"method": "r²SCAN+rVV10", "program": "dft", "energy_above_hull_meV_per_atom": 43, "magnetic_order": "none"}, "notes_on_the_results": {"notes": ["The longitudinal e is largest in size along (x, y, z) = (0.80, 0.00, 0.59), at −0.31 C/m². Of that, +0.68 comes from the electrons with the atoms held, and −0.99 from the atoms' shifts, to which the vibration at 123 cm⁻¹ (44% Ag and 43% Se, by kinetic energy) gives −0.53.", "A plate's most nearly longitudinal thickness vibration has a coupling k² of up to 1.4%, with the plate's normal along (x, y, z) = (−0.07, 0.78, 0.62). Along it, the static permittivity with the cell held is 9.9, and the stiffness against stretching is 76 GPa. A shear thickness vibration's k² is up to 5.3%, with the normal along a. Its motion is along (x, y, z) = (−0.02, 0.00, 1.00), with an e of 0.29 C/m² in size and a stiffness at zero field of 17.0 GPa. The static permittivity along that normal is 10.1.", "In a film that its substrate holds in the plane, the transverse coefficient e₃₁,f, which is the charge on its faces for a stretch in the plane, is up to 0.39 C/m² in size, with the film's normal along (x, y, z) = (−0.83, 0.00, 0.56). With that normal, e₃₁,f is +0.39 C/m² for a stretch along (x, y, z) = (0.00, 1.00, 0.00), against +0.38 for one across that. Of the +0.39, −0.66 comes from the electrons with the atoms held, and +1.05 from the atoms' shifts, to which the vibration at 135 cm⁻¹ (45% Se, 37% Ag and 11% Cd, by kinetic energy) gives +0.55. The harvesting figure e₃₁,f²/ε is up to 1.7 GPa, with the normal along (x, y, z) = (−0.82, 0.00, 0.57), where the film's relative permittivity is 9.7.", "In size, the largest longitudinal d is 9.4 pC/N, along (x, y, z) = (0.00, 0.82, 0.58). The largest voltage coefficient g of a plate with electrodes on its faces, which is d over the free crystal's permittivity, both along its normal, is 101 mV m/N, along (x, y, z) = (0.00, 0.80, 0.60). The largest shear coefficient of any cut is 17.9 pC/N in size, with the field along b, and the shear in a plane that contains the field. The hydrostatic coefficient, which is the polarisation that an equal pressure on all sides gives, is 0.7 pC/N in size."]}, "run_times": {"this_property": ["r²SCAN+rVV10 finite-difference Γ-point phonons with their ground state (8 atoms, 128 k-points): 1.9 min on 16 vCPUs (AMD EPYC).", "r²SCAN DFPT permittivity and Born charges with their ground state (8 atoms, 128 k-points, 432-point k-mesh for the density and further k-points of its own for the field's response): 2.3 min on 16 vCPUs (AMD EPYC).", "r²SCAN+rVV10 single point with Berry-phase polarisation, 5 runs (8 atoms, 180 k-points): 72 to 75 s each on 4 vCPUs (AMD EPYC), summing to 6.1 min.", "r²SCAN+rVV10 single point with Berry-phase polarisation, 4 runs (8 atoms, 180 k-points): 34 to 36 s each on 16 vCPUs (AMD EPYC), summing to 2.4 min.", "Together these used 2.1 vCPU-hours."]}}